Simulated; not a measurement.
{"material": "amorphous SiO₂/largely crystalline HfO₂ with an oxide layer of 75% Li and 25% V", "family": "dipole layers between amorphous silica and largely crystalline hafnia", "design": {"dopant": "V", "codopant": "Li", "share": 75}, "added_cations_1e14_per_cm2": {"Li": 5.44, "V": 1.81}, "method": "Learned potentials made this structure. NEP89 quenched the two films, and PET-MAD relaxed them, and then, with every mass set to 25 u, melted the middle of the stack at 5000 K, held it at 3200 K for 4.5 ps, cooled it to 1400 K in 9 ps and then to 100 K, and relaxed it. r²SCAN at 500 eV (PAW, Γ point, dipole correction) then relaxed it for up to 12 steps, towards 0.12 eV/Å. Atoms tagged 0 stayed where the potentials put them, and those tagged 2 moved as one body. The undoped stacks' and crystalline oxides' values were calculated beforehand in the DFT code, with the same PAW files. A threshold shift is the vacuum step of a blank, which is the same stack with a layer of HfO₂, less this stack's.", "check_against_measurements": "This method missed its check: for six elements, differences between mean shifts were 0.32 V off, where 0.25 was allowed and predicting no change gives 0.44. That supports a large change's direction, and not its size. The other quantities are unchecked. No measured shift was compared for Li. No measured shift was compared for V.", "limits": "There is no silicon channel, gate metal or fixed charge, and the layer was put at the interface by hand. The potentials have no explicit long-range electrostatics. PET-MAD's energies favour large dipoles more than r²SCAN's do, so it probably exaggerates differences between layers. The slab's free faces can set its gap. The melt's height is fixed by an assumed volume for each oxide, which the added thickness mostly repeats.", "note": "This is one small glass. Its step scatters from glass to glass by 0.6 to 1.2 V, depending on the layer, so only the mean of many is a prediction. A state's shares are as the DFT code divides it among the atoms, and another division would give other shares.", "zero_of_the_shifts": "The blank only adds HfO₂ to HfO₂, which should shift nothing, yet its vacuum step lies 0.26 ± 0.05 V from that of the stack with no layer, for an unknown cause. So the zero of these shifts is unsure by about that much, and those from the blank were mostly more negative than the measured ones.", "threshold_shift_of_all_cells_V": {"mean": -0.813, "standard_error": 0.087, "cells": 126, "mean_from_the_stack_with_no_layer": -0.547}, "r2SCAN": {"vacuum_step_hafnia_less_silica_eV": -0.39, "slab_gap_eV": 2.302, "highest_filled_state_shares": {"Si": 0.01, "O": 0.95, "Hf": 0.03, "Li": 0.01, "V": 0.0}, "lowest_empty_state_shares": {"Si": 0.0, "O": 0.27, "Hf": 0.02, "Li": 0.01, "V": 0.7}, "threshold_shift_V": -1.15, "largest_force_left_eV_per_angstrom": 0.088, "dopants": {"Li": {"effective_coordination_number": 3.31, "oxygen_bond_angstrom": 1.955, "share_of_its_oxygens_on_Si": 0.32, "share_of_its_oxygens_on_Hf": 0.89}, "V": {"effective_coordination_number": 3.91, "oxygen_bond_angstrom": 1.727, "share_of_its_oxygens_on_Si": 0.0, "share_of_its_oxygens_on_Hf": 0.86}}, "Si_O_Si_bridges": 44, "oxygens_on_one_Si": 8, "O_O_bonds": 0}, "structure_from_the_learned_potentials": {"cell_angstrom": [10.5, 10.5, 29.0], "elements": "Si O Si O O O O Si Si Si O Si Si O O O O O Si O O O Si Si O O Si O O Si Si O Si O O O O O Si O O Si O O O O O Si Si O O O O Si Si O O O O O O Si Si O O O O Si O Si O O O Hf Hf O Hf Hf O Hf Hf O O O O O O O O O Hf Hf Hf O O O O O O O Hf Hf Hf Hf O O O O Hf O O O Hf O O Hf O O O O O Hf O O O O O Hf O O O O Hf O Hf Hf Hf Hf O O O O O Hf O O O O Li O V O O Li Li O Li V Li Li", "tags": "1111100100001101100111010101011000010011100001010010110000011100101110112221112112112111112221111212111212121111121222121121221211121111121112211111111111111111", "positions_angstrom": [[6.372, 6.93, 9.898], [9.175, 6.424, 14.455], [1.912, 4.574, 10.934], [3.21, 0.582, 12.329], [7.255, 0.432, 10.123], [4.228, 0.771, 6.316], [3.615, 0.023, 8.67], [10.098, 6.275, 10.408], [8.544, 1.323, 6.432], [1.654, 8.799, 6.936], [7.317, 7.693, 6.413], [6.32, 3.353, 6.468], [7.555, 4.657, 11.23], [7.146, 3.338, 10.375], [10.498, 6.438, 8.857], [7.697, 4.358, 12.782], [8.913, 5.216, 10.56], [3.289, 8.769, 6.767], [4.272, 9.977, 7.285], [6.836, 8.367, 10.42], [0.768, 1.528, 12.847], [7.163, 8.294, 15.553], [1.027, 1.058, 6.147], [5.8, 2.953, 9.552], [3.034, 5.487, 8.333], [4.949, 1.9, 10.522], [7.544, 6.204, 7.056], [9.742, 7.743, 10.997], [8.376, 9.32, 8.296], [4.763, 1.101, 11.964], [1.359, 2.975, 13.411], [3.107, 3.1, 7.442], [0.102, 6.146, 7.277], [7.594, 2.522, 5.883], [7.888, 10.376, 6.016], [9.551, 6.974, 17.423], [9.104, 5.886, 6.749], [1.35, 9.315, 8.478], [1.643, 0.505, 11.898], [9.769, 10.354, 10.181], [0.779, 5.658, 11.308], [2.081, 4.222, 7.977], [1.308, 1.248, 7.753], [0.946, 4.78, 6.97], [2.177, 1.953, 5.369], [2.144, 3.494, 12.098], [8.712, 1.345, 8.076], [6.951, 9.753, 11.195], [7.343, 9.203, 7.016], [6.665, 4.953, 6.475], [8.323, 9.617, 12.159], [1.139, 9.95, 5.889], [3.964, 8.797, 15.342], [4.053, 5.6, 9.544], [8.544, 0.18, 9.2], [5.803, 9.532, 7.408], [6.145, 2.661, 7.946], [0.892, 7.412, 6.628], [7.179, 6.339, 8.634], [0.259, 4.048, 13.848], [1.556, 3.84, 9.503], [9.808, 9.281, 11.403], [2.012, 0.276, 8.864], [4.918, 3.121, 5.631], [3.263, 5.454, 10.928], [10.025, 1.533, 5.787], [1.699, 0.834, 10.324], [10.293, 5.478, 17.903], [5.0, 4.326, 9.412], [3.613, 2.255, 6.142], [4.818, 7.016, 9.472], [6.492, 5.883, 11.113], [2.048, 9.652, 21.782], [9.054, 7.981, 22.912], [0.315, 5.544, 21.304], [0.322, 3.589, 20.367], [9.078, 2.648, 20.707], [9.45, 7.996, 15.562], [9.063, 4.555, 21.81], [3.764, 0.489, 18.436], [7.541, 3.511, 17.848], [7.305, 6.736, 23.04], [2.268, 2.721, 14.694], [7.279, 3.599, 20.177], [5.552, 1.589, 22.487], [0.593, 6.076, 19.237], [7.099, 8.98, 19.289], [9.096, 4.576, 18.474], [1.992, 9.922, 18.227], [7.874, 4.15, 15.998], [3.795, 0.253, 22.319], [7.296, 0.253, 22.331], [5.551, 7.989, 22.906], [3.819, 3.625, 20.284], [4.001, 8.95, 19.266], [9.024, 9.833, 17.844], [1.037, 7.893, 15.16], [3.806, 9.175, 23.622], [9.32, 9.789, 14.828], [9.055, 1.585, 22.502], [2.126, 8.01, 19.214], [1.961, 2.693, 16.776], [5.499, 7.518, 18.998], [3.815, 5.548, 21.302], [5.604, 9.893, 17.407], [2.054, 1.589, 22.484], [7.316, 6.45, 19.406], [2.043, 7.082, 21.106], [8.863, 4.436, 14.34], [3.822, 6.278, 19.401], [2.358, 7.329, 17.331], [5.562, 1.643, 18.832], [2.063, 2.653, 20.727], [5.565, 4.562, 21.799], [0.337, 1.426, 16.797], [0.294, 0.251, 22.33], [5.545, 7.081, 21.1], [3.804, 6.734, 23.043], [5.409, 3.715, 15.137], [0.3, 9.171, 23.631], [5.257, 1.885, 13.257], [7.262, 0.418, 18.524], [7.294, 9.174, 23.631], [3.48, 1.348, 16.635], [2.064, 4.559, 21.801], [0.305, 6.73, 23.049], [7.25, 1.642, 16.772], [7.32, 5.545, 21.302], [2.097, 2.007, 18.74], [7.304, 1.034, 20.526], [0.713, 9.654, 12.141], [5.553, 9.654, 21.77], [6.594, 2.148, 14.876], [0.206, 8.785, 19.491], [0.229, 0.356, 18.502], [8.852, 7.967, 19.178], [5.543, 2.592, 20.704], [2.05, 7.984, 22.911], [3.208, 4.264, 17.085], [6.065, 0.009, 14.918], [3.732, 1.077, 20.491], [9.057, 7.078, 21.104], [9.048, 9.648, 21.785], [4.775, 5.116, 16.323], [5.784, 4.434, 17.926], [3.179, 6.159, 15.085], [8.816, 1.874, 18.768], [0.569, 4.707, 16.726], [3.757, 1.567, 14.711], [8.438, 2.2, 14.231], [5.693, 9.119, 15.871], [0.253, 1.055, 20.46], [5.616, 10.174, 11.946], [3.996, 4.491, 18.703], [9.15, 0.864, 16.066], [5.29, 7.065, 17.031], [9.658, 0.809, 13.74], [2.646, 7.637, 15.706], [1.292, 5.331, 15.09], [7.632, 9.645, 14.108]]}, "structure_after_r2SCAN": {"cell_angstrom": [10.5, 10.5, 29.0], "elements": "Si O Si O O O O Si Si Si O Si Si O O O O O Si O O O Si Si O O Si O O Si Si O Si O O O O O Si O O Si O O O O O Si Si O O O O Si Si O O O O O O Si Si O O O O Si O Si O O O Hf Hf O Hf Hf O Hf Hf O O O O O O O O O Hf Hf Hf O O O O O O O Hf Hf Hf Hf O O O O Hf O O O Hf O O Hf O O O O O Hf O O O O O Hf O O O O Hf O Hf Hf Hf Hf O O O O O Hf O O O O Li O V O O Li Li O Li V Li Li", "tags": "1111100100001101100111010101011000010011100001010010110000011100101110112221112112112111112221111212111212121111121222121121221211121111121112211111111111111111", "positions_angstrom": [[6.376, 6.918, 9.908], [9.262, 6.379, 14.519], [1.909, 4.563, 10.947], [3.245, 0.551, 12.304], [7.26, 0.421, 10.123], [4.228, 0.771, 6.316], [3.615, 0.023, 8.67], [10.096, 6.265, 10.408], [8.544, 1.323, 6.432], [1.654, 8.799, 6.936], [7.317, 7.693, 6.413], [6.32, 3.353, 6.468], [7.569, 4.662, 11.246], [7.147, 3.342, 10.39], [10.498, 6.438, 8.857], [7.768, 4.383, 12.791], [8.891, 5.228, 10.514], [3.289, 8.769, 6.767], [4.272, 9.977, 7.285], [6.854, 8.353, 10.414], [0.821, 1.512, 12.857], [7.259, 8.252, 15.611], [1.027, 1.058, 6.147], [5.804, 2.946, 9.566], [3.034, 5.487, 8.333], [4.971, 1.878, 10.529], [7.544, 6.204, 7.056], [9.764, 7.734, 11.001], [8.376, 9.32, 8.296], [4.799, 1.077, 11.979], [1.437, 2.941, 13.44], [3.107, 3.1, 7.442], [0.102, 6.146, 7.277], [7.594, 2.522, 5.883], [7.888, 10.376, 6.016], [9.656, 6.896, 17.465], [9.104, 5.886, 6.749], [1.35, 9.315, 8.478], [1.676, 0.492, 11.893], [9.778, 10.344, 10.165], [0.748, 5.614, 11.321], [2.081, 4.222, 7.977], [1.308, 1.248, 7.753], [0.946, 4.78, 6.97], [2.177, 1.953, 5.369], [2.181, 3.483, 12.104], [8.712, 1.345, 8.076], [6.971, 9.735, 11.198], [7.343, 9.203, 7.016], [6.665, 4.953, 6.475], [8.349, 9.601, 12.149], [1.139, 9.95, 5.889], [4.058, 8.726, 15.389], [4.047, 5.596, 9.552], [8.544, 0.18, 9.2], [5.803, 9.532, 7.408], [6.145, 2.661, 7.946], [0.892, 7.412, 6.628], [7.179, 6.339, 8.634], [0.337, 4.008, 13.894], [1.566, 3.836, 9.503], [9.829, 9.276, 11.393], [2.012, 0.276, 8.864], [4.918, 3.121, 5.631], [3.233, 5.484, 10.923], [10.025, 1.533, 5.787], [1.7, 0.844, 10.319], [10.393, 5.407, 17.946], [4.978, 4.308, 9.436], [3.613, 2.255, 6.142], [4.824, 7.004, 9.476], [6.488, 5.874, 11.126], [2.157, 9.545, 21.829], [9.163, 7.874, 22.959], [0.424, 5.437, 21.351], [0.429, 3.494, 20.415], [9.189, 2.545, 20.762], [9.544, 7.952, 15.608], [9.172, 4.448, 21.856], [3.869, 0.394, 18.484], [7.651, 3.432, 17.9], [7.414, 6.629, 23.087], [2.354, 2.65, 14.707], [7.385, 3.503, 20.223], [5.661, 1.482, 22.533], [0.692, 5.998, 19.281], [7.192, 8.891, 19.312], [9.204, 4.5, 18.527], [2.094, 9.839, 18.291], [8.0, 4.063, 16.043], [3.904, 0.146, 22.366], [7.405, 0.146, 22.378], [5.66, 7.882, 22.952], [3.928, 3.518, 20.335], [4.112, 8.858, 19.307], [9.127, 9.747, 17.872], [1.138, 7.851, 15.224], [3.916, 9.068, 23.669], [9.403, 9.726, 14.822], [9.164, 1.478, 22.549], [2.219, 7.936, 19.279], [2.068, 2.596, 16.819], [5.6, 7.406, 19.044], [3.924, 5.44, 21.349], [5.695, 9.838, 17.437], [2.162, 1.482, 22.531], [7.426, 6.36, 19.45], [2.152, 6.975, 21.152], [8.933, 4.389, 14.365], [3.938, 6.165, 19.448], [2.469, 7.275, 17.396], [5.672, 1.561, 18.883], [2.168, 2.553, 20.782], [5.674, 4.454, 21.846], [0.445, 1.325, 16.838], [0.403, 0.144, 22.376], [5.654, 6.974, 21.147], [3.913, 6.627, 23.09], [5.529, 3.685, 15.145], [0.409, 9.064, 23.678], [5.308, 1.84, 13.275], [7.364, 0.332, 18.566], [7.403, 9.067, 23.678], [3.572, 1.244, 16.67], [2.173, 4.452, 21.848], [0.414, 6.623, 23.096], [7.353, 1.564, 16.804], [7.428, 5.438, 21.349], [2.201, 1.922, 18.782], [7.422, 0.929, 20.571], [0.746, 9.64, 12.111], [5.662, 9.547, 21.817], [6.675, 2.087, 14.92], [0.298, 8.708, 19.55], [0.328, 0.276, 18.548], [8.948, 7.873, 19.234], [5.652, 2.492, 20.761], [2.16, 7.877, 22.958], [3.328, 4.156, 17.124], [6.141, -0.043, 14.936], [3.835, 0.972, 20.54], [9.166, 6.971, 21.151], [9.157, 9.541, 21.832], [4.879, 5.046, 16.372], [5.89, 4.356, 17.96], [3.245, 6.076, 15.147], [8.919, 1.788, 18.812], [0.68, 4.631, 16.78], [3.831, 1.476, 14.751], [8.494, 2.173, 14.213], [5.779, 9.067, 15.911], [0.361, 0.966, 20.513], [5.631, 10.142, 11.938], [4.107, 4.374, 18.748], [9.243, 0.758, 16.124], [5.389, 6.996, 17.071], [9.717, 0.782, 13.772], [2.745, 7.564, 15.765], [1.381, 5.264, 15.152], [7.699, 9.567, 14.14]]}, "run_times": ["melt and quench of 2 cells with the learned potential PET-MAD, 64 runs (160 atoms): 2,052 to 5,844 s each on 4 vCPUs (AMD EPYC, Intel Xeon).", "r²SCAN relaxation, 127 runs (160 atoms): 99 to 671 s each on 16 vCPUs (AMD EPYC, Intel Xeon).", "HSE06 single point, 4 runs (160 atoms): 463 to 882 s each on 16 vCPUs (AMD EPYC, Intel Xeon)."]}